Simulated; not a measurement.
{"series": "Core levels of the products of the adsorption of the hydrogen halides on bare hexagonal La₂O₃(0001)", "what_changes": "the halogen", "about": "These values are gathered from the members' own records, and the series may have further members that aren't given here. A pair of members is compared in the methods that have both. The methods disagree on it if two put it in opposite orders, each by more than any stated margin, and it's otherwise too close to tell if one is within that margin. Signs are counted likewise. A percentage is null where the mean size is within the margin. Agreement between methods doesn't show that they're right.", "quantities": [{"quantity": "shift of the named atom's line from the free molecule's, in eV", "methods_and_checks": ["Plane-wave PAW DFT in VASP 6.6.1, as the difference of total energies with and without a core hole, corrected on a surface for the hole's periodic images. Each functional takes the same structure, which r²SCAN+rVV10 in our DFT code relaxed, mostly from a learned potential's proposal. Each element's binding energies are tied to one measured line, so the functionals' agreement on their size shows little, and it's their changes between members that test them. The runs have a frozen core, and on our test molecules r²SCAN's 2p shifts of Al, Si, P and S were on average 6 to 7% larger than all-electron PySCF's, by up to 0.6 eV, and some metals' were off by as large a share or more. A small shift whose initial- and final-state parts nearly cancel can be off by a larger one. A member with unlike atoms of an element gives the sort that its note names. Unless the quantity names an element, that atom can be of another element from one member to the next, as the one that binds comes first. Outside metals each face has its own zero, its vacuum level, so a change of binding energy between faces includes that of their potentials, and spectra wouldn't show it as it stands. Members can differ in their site and coverage, and their own records have the known errors."], "members": [{"member": "HF", "note": "1s of F, bonded to 3 La of the surface; counted from free HF's F bonded to H; its own record has a doubt; its sort is unchecked against measurements. Its energy was slow to settle, as La₂O₃'s is without a hole too.", "r²SCAN": -6.31, "HSE06": -6.39, "PBEsol": -6.25}, {"member": "HCl", "note": "2p3/2 of Cl, bonded to 2 La of the surface; counted from free HCl's Cl bonded to H; its own record has a doubt; its sort is unchecked against measurements. Its energy was slow to settle, as La₂O₃'s is without a hole too.", "r²SCAN": -4.89, "HSE06": -4.87, "PBEsol": -4.82}, {"member": "HBr", "note": "3d5/2 of Br, bonded to 2 La of the surface; counted from free HBr's Br bonded to H; its own record has a doubt; its sort is unchecked against measurements. Its energy was slow to settle, as La₂O₃'s is without a hole too.", "r²SCAN": -4.49, "HSE06": -4.46, "PBEsol": -4.42}], "agreement": {"margin": 0.1, "all methods": {"on_each_member's_sign": {"agree": 3, "disagree": 0}, "on_each_pair's_order": {"agree": 3, "disagree": 0}}, "HSE06 against r²SCAN": {"on_each_member's_sign": {"agree": 3, "disagree": 0}, "on_each_pair's_order": {"agree": 3, "disagree": 0}, "mean_difference": -0.01, "mean_absolute_difference_as_percent_of_the_mean_size": 0.8, "mean_absolute_difference_in_changes_between_members_as_percent_of_their_mean_size": 6.0}, "PBEsol against r²SCAN": {"on_each_member's_sign": {"agree": 3, "disagree": 0}, "on_each_pair's_order": {"agree": 3, "disagree": 0}, "mean_difference": 0.0667, "mean_absolute_difference_as_percent_of_the_mean_size": 1.3, "mean_absolute_difference_in_changes_between_members_as_percent_of_their_mean_size": 0.5}}}, {"quantity": "shift from the substrate's own line, of a surface atom that the species has changed, in eV", "methods_and_checks": ["Plane-wave PAW DFT in VASP 6.6.1, as the difference of total energies with and without a core hole, corrected on a surface for the hole's periodic images. Each functional takes the same structure, which r²SCAN+rVV10 in our DFT code relaxed, mostly from a learned potential's proposal. Each element's binding energies are tied to one measured line, so the functionals' agreement on their size shows little, and it's their changes between members that test them. The runs have a frozen core, and on our test molecules r²SCAN's 2p shifts of Al, Si, P and S were on average 6 to 7% larger than all-electron PySCF's, by up to 0.6 eV, and some metals' were off by as large a share or more. A small shift whose initial- and final-state parts nearly cancel can be off by a larger one. A member with unlike atoms of an element gives the sort that its note names. Unless the quantity names an element, that atom can be of another element from one member to the next, as the one that binds comes first. Outside metals each face has its own zero, its vacuum level, so a change of binding energy between faces includes that of their potentials, and spectra wouldn't show it as it stands. Members can differ in their site and coverage, and their own records have the known errors."], "members": [{"member": "HF", "note": "1s of surface O bonded to H and 3 La; its own record has a doubt; its sort is unchecked against measurements. Its energy was slow to settle, as La₂O₃'s is without a hole too.", "r²SCAN": 2.73, "HSE06": 2.79, "PBEsol": 2.48}, {"member": "HCl", "note": "1s of surface O bonded to H and 3 La; its own record has a doubt; its sort is unchecked against measurements. Its energy was slow to settle, as La₂O₃'s is without a hole too.", "r²SCAN": 2.54, "HSE06": 2.6, "PBEsol": 2.29}, {"member": "HBr", "note": "1s of surface O bonded to H and 3 La; its own record has a doubt; its sort is unchecked against measurements. Its energy was slow to settle, as La₂O₃'s is without a hole too.", "r²SCAN": 2.51, "HSE06": 2.58, "PBEsol": 2.26}], "agreement": {"margin": 0.1, "all methods": {"on_each_member's_sign": {"agree": 3, "disagree": 0}, "on_each_pair's_order": {"agree": 2, "disagree": 0, "too_close_to_tell": 1}}, "HSE06 against r²SCAN": {"on_each_member's_sign": {"agree": 3, "disagree": 0}, "on_each_pair's_order": {"agree": 2, "disagree": 0, "too_close_to_tell": 1}, "mean_difference": 0.0633, "mean_absolute_difference_as_percent_of_the_mean_size": 2.4, "mean_absolute_difference_in_changes_between_members_as_percent_of_their_mean_size": 4.5}, "PBEsol against r²SCAN": {"on_each_member's_sign": {"agree": 3, "disagree": 0}, "on_each_pair's_order": {"agree": 2, "disagree": 0, "too_close_to_tell": 1}, "mean_difference": -0.25, "mean_absolute_difference_as_percent_of_the_mean_size": 9.6, "mean_absolute_difference_in_changes_between_members_as_percent_of_their_mean_size": 0.0}}}]}